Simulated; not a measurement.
{"formula": "LaMg2Ag", "space_group": "Cmcm", "property": "electric field gradients and quadrupole couplings", "method": {"name": "r²SCAN", "program": "dft", "known_error": "In our tests on 74 crystals, 83 quadrupole couplings of various elements lay typically 10% from the measured ones, and within 25% four times in five, though small ones can be far off."}, "notes": ["The gradients are for atoms at rest. Vzz is the tensor's principal value of largest size. A coupling is the size of eQVzz/h, for the isotope's tabulated quadrupole moment Q (Stone, IAEA, INDC(NDS)-0833, 2021)."], "caution": "Some of these results are doubtful; see the notes after them.", "structure": {"cell": {"a": 4.671, "b": 10.604, "c": 8.183}, "sites": [["La", "4c", 0, 0.0591, 0.25], ["Mg", "8f", 0, 0.3514, 0.0558], ["Ag", "4c", 0, 0.7714, 0.25]], "relaxed_in": "r²SCAN", "starting_structure": "a calculated one from the Alexandria database"}, "values": {"sites": {"La": {"Vzz_1e21_V_per_m2": -5.65, "asymmetry": 0.65, "Vzz_axis": "along a", "isotope": "139La", "quadrupole_coupling_size_MHz": 28.2, "highest_NQR_line_MHz": 5.77}, "Mg": {"Vzz_1e21_V_per_m2": -0.53, "asymmetry": 0.65, "isotope": "25Mg", "quadrupole_coupling_size_MHz": 2.54, "highest_NQR_line_MHz": 0.711}, "Ag": {"Vzz_1e21_V_per_m2": 12.2, "asymmetry": 0.02}}}, "ground_state": {"method": "r²SCAN", "program": "dft", "energy_above_hull_meV_per_atom": 0, "magnetic_order": "none"}, "notes_on_the_results": {"notes": ["At Mg and Ag, a coarser mesh of k-points may change the gradient by up to a quarter, or by 0.04 × 10²¹ V/m² where it is small."]}, "run_times": {"this_property": ["r²SCAN single point with electric field gradients, 2 runs (8 atoms): 13 s (864 k-points) and 17 s (1,920 k-points) on 16 vCPUs (AMD EPYC)."]}}